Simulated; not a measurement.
{"series": "A vacancy of O, in a stack of amorphous Al₂O₃ between TaN(001) electrodes, by its depth", "what_changes": "its depth", "about": "These values are gathered from the members' own records, and the series may have further members that aren't given here. A pair of members is compared in the methods that have both. The methods disagree on it if two put it in opposite orders, each by more than any stated margin, and it's otherwise too close to tell if one is within that margin. Signs are counted likewise. A percentage is null where the mean size is within the margin. Agreement between methods doesn't show that they're right.", "quantities": [{"quantity": "the formation energy at the electrode's Fermi level, with atoms from their elements, in eV", "methods_and_checks": ["Plane-wave PAW DFT, with waves that fade out about a cutoff of 510 eV and end at 561, a shifted 2×2×1 k-mesh and 0.2 eV of Gaussian smearing, extrapolated to none. The meta-GGA r²SCAN relaxed all the atoms, and so did the screened hybrid HSE06 for a defect that was put over 3.5 Å into the oxide. The other values, with the meta-GGA LAK's and the GGA PBEsol's, are single points on r²SCAN's structures. Each functional's last run had a search for lower electronic states, and a free spin unless a note says otherwise. A hybrid gives the oxide the widest gap of these, and is the least suited to the metal. Against 10 measured barriers for electrons, in stacks with stoichiometric interfaces, HSE06 was 1.34 eV off on average (42% of their size), mostly too low. That failed our check, as it did no better between like cases than predicting no change. Against 8 measured barriers for electrons, in stacks with oxidised interfaces, HSE06 was 0.80 eV off on average (25% of their size), mostly too low. That failed our check, as it did no better between like cases than predicting no change. A defect's shift of the barrier had the measured sign in 9 of 9 cases in HSE06, as a median over sites, though 7 of those medians were under 0.1 eV. No formation energy or size of a shift was checked. The members also differ in their sites' own bonding. The cell is neutral, so any charge on the defect comes from the electrodes, whose Fermi level sets it. Every value is for this cell's 8.0 × 10¹³ defects per cm², with no correction to a lone defect. Inside the oxide that density favours smaller charges, lowers a positive defect's levels and raises a negative one's. No value has vibrations or temperature. "], "members": [{"member": "1.9 Å from the electrode's outer plane at interface 1, where O191 had two Al and one Ta", "note": "In r²SCAN the bonding also changed over 5 Å from the defect (Al293–O295), which is particular to this model, and the bands' shifts include that dipole. Atoms there moved by up to 1.2 Å, so in another cell the energy could differ by half an eV or more. The barrier's shift is this form's, and not the defect's in general. In r²SCAN another form, in which no atom has left its site, is 0.35 eV higher, and at this cell's density shifts it by +0.03 eV instead of +0.33. The clean oxide has filled states of its own in its gap, 1.7 eV under the Fermi level in r²SCAN.", "HSE06": 5.47, "LAK": 5.97, "r²SCAN": 5.78, "PBEsol": 5.35}, {"member": "3.9 Å from the electrode's outer plane at interface 1, in the amorphous Al₂O₃, where O160 had four Al", "note": "In r²SCAN Al151 has left its site, 4.8 Å from the electrode's outer plane at interface 1, in the amorphous Al₂O₃, for a place 1.7 Å away and 5.1 Å from the electrode's outer plane at interface 1, in the amorphous Al₂O₃. So the values are of the defect together with that rearrangement. In HSE06 and r²SCAN the bonding also changed over 5 Å from the defect (Al224–O282 and Al226–O282), which is particular to this model, and the bands' shifts include that dipole. The clean oxide has filled states of its own in its gap, 1.7 eV under the Fermi level in r²SCAN.", "HSE06": 6.1, "LAK": 6.0, "r²SCAN": 6.26}, {"member": "5.2 Å from the electrode's outer plane at interface 1, in the amorphous Al₂O₃, where O302 had three Al", "note": "Its charge state is 0 in HSE06, LAK and r²SCAN. In HSE06 the bonding also changed over 5 Å from the defect (N80–Ta110), which is particular to this model, and the bands' shifts include that dipole. The clean oxide has filled states of its own in its gap, 1.7 eV under the Fermi level in r²SCAN.", "HSE06": 5.06, "LAK": 5.45, "r²SCAN": 5.45}, {"member": "7.1 Å from the electrode's outer plane at interface 1, in the amorphous Al₂O₃, where O203 had three Al", "note": "Its charge state is 0 in HSE06, LAK and r²SCAN. The clean oxide has filled states of its own in its gap, 1.7 eV under the Fermi level in r²SCAN.", "HSE06": 6.43, "LAK": 6.72, "r²SCAN": 6.72}, {"member": "8.8 Å from the electrode's outer plane at interface 2, in the amorphous Al₂O₃, where O138 had three Al", "note": "Its charge state is 0 in HSE06, LAK and r²SCAN. In r²SCAN Al268 and Al152 have moved in a chain, so in effect one Al has left its site, 7.2 Å from the electrode's outer plane at interface 2, in the amorphous Al₂O₃, for a place 3.2 Å away and 8.7 Å from the electrode's outer plane at interface 1, in the amorphous Al₂O₃. So the values are of the defect together with that rearrangement. In HSE06 and r²SCAN the bonding also changed over 5 Å from the defect (8 bonds), which is particular to this model, and the bands' shifts include that dipole. Atoms there moved by up to 0.9 Å, so in another cell the energy could differ by half an eV or more. The clean oxide has filled states of its own in its gap, 1.7 eV under the Fermi level in r²SCAN.", "HSE06": 6.06, "LAK": 6.06, "r²SCAN": 6.23}, {"member": "2.1 Å from the electrode's outer plane at interface 2, where O258 had three Al and one Ta", "note": "In r²SCAN N17 has left its own site and taken the O's, so the values include that move, and the vacancy is no longer at the place given. The barrier's shift is this form's, and not the defect's in general. In r²SCAN another form, in which no atom has left its site, is 2.17 eV higher, and at this cell's density shifts it by +0.05 eV instead of +0.29. The clean oxide has filled states of its own in its gap, 1.7 eV under the Fermi level in r²SCAN.", "HSE06": 4.26, "LAK": 3.98, "r²SCAN": 4.47, "PBEsol": 4.53}], "agreement": {"margin": 0.05, "all methods": {"on_each_member's_sign": {"agree": 6, "disagree": 0}, "on_each_pair's_order": {"agree": 13, "disagree": 0, "too_close_to_tell": 2}}, "LAK against HSE06": {"on_each_member's_sign": {"agree": 6, "disagree": 0}, "on_each_pair's_order": {"agree": 13, "disagree": 0, "too_close_to_tell": 2}, "mean_difference": 0.133, "mean_absolute_difference_as_percent_of_the_mean_size": 4.7, "mean_absolute_difference_in_changes_between_members_as_percent_of_their_mean_size": 38.9}, "r²SCAN against HSE06": {"on_each_member's_sign": {"agree": 6, "disagree": 0}, "on_each_pair's_order": {"agree": 14, "disagree": 0, "too_close_to_tell": 1}, "mean_difference": 0.255, "mean_absolute_difference_as_percent_of_the_mean_size": 4.6, "mean_absolute_difference_in_changes_between_members_as_percent_of_their_mean_size": 11.3}, "PBEsol against HSE06": {"on_each_member's_sign": {"agree": 2, "disagree": 0}, "on_each_pair's_order": {"agree": 1, "disagree": 0}, "mean_difference": 0.075, "mean_absolute_difference_as_percent_of_the_mean_size": 4.0, "mean_absolute_difference_in_changes_between_members_as_percent_of_their_mean_size": 32.2}}}, {"quantity": "the shift of the electron barrier at the nearer interface, in eV", "methods_and_checks": ["Plane-wave PAW DFT, with waves that fade out about a cutoff of 510 eV and end at 561, a shifted 2×2×1 k-mesh and 0.2 eV of Gaussian smearing, extrapolated to none. The meta-GGA r²SCAN relaxed all the atoms, and so did the screened hybrid HSE06 for a defect that was put over 3.5 Å into the oxide. The other values, with the meta-GGA LAK's and the GGA PBEsol's, are single points on r²SCAN's structures. Each functional's last run had a search for lower electronic states, and a free spin unless a note says otherwise. A hybrid gives the oxide the widest gap of these, and is the least suited to the metal. Against 10 measured barriers for electrons, in stacks with stoichiometric interfaces, HSE06 was 1.34 eV off on average (42% of their size), mostly too low. That failed our check, as it did no better between like cases than predicting no change. Against 8 measured barriers for electrons, in stacks with oxidised interfaces, HSE06 was 0.80 eV off on average (25% of their size), mostly too low. That failed our check, as it did no better between like cases than predicting no change. A defect's shift of the barrier had the measured sign in 9 of 9 cases in HSE06, as a median over sites, though 7 of those medians were under 0.1 eV. No formation energy or size of a shift was checked. The members also differ in their sites' own bonding. The cell is neutral, so any charge on the defect comes from the electrodes, whose Fermi level sets it. Every value is for this cell's 8.0 × 10¹³ defects per cm², with no correction to a lone defect. Inside the oxide that density favours smaller charges, lowers a positive defect's levels and raises a negative one's. No value has vibrations or temperature. "], "members": [{"member": "1.9 Å from the electrode's outer plane at interface 1, where O191 had two Al and one Ta", "note": "In r²SCAN the bonding also changed over 5 Å from the defect (Al293–O295), which is particular to this model, and the bands' shifts include that dipole. Atoms there moved by up to 1.2 Å, so in another cell the energy could differ by half an eV or more. The barrier's shift is this form's, and not the defect's in general. In r²SCAN another form, in which no atom has left its site, is 0.35 eV higher, and at this cell's density shifts it by +0.03 eV instead of +0.33. The clean oxide has filled states of its own in its gap, 1.7 eV under the Fermi level in r²SCAN.", "HSE06": 0.36, "LAK": 0.36, "r²SCAN": 0.33, "PBEsol": 0.32}, {"member": "3.9 Å from the electrode's outer plane at interface 1, in the amorphous Al₂O₃, where O160 had four Al", "note": "In r²SCAN Al151 has left its site, 4.8 Å from the electrode's outer plane at interface 1, in the amorphous Al₂O₃, for a place 1.7 Å away and 5.1 Å from the electrode's outer plane at interface 1, in the amorphous Al₂O₃. So the values are of the defect together with that rearrangement. In HSE06 and r²SCAN the bonding also changed over 5 Å from the defect (Al224–O282 and Al226–O282), which is particular to this model, and the bands' shifts include that dipole. The clean oxide has filled states of its own in its gap, 1.7 eV under the Fermi level in r²SCAN.", "HSE06": -0.05, "LAK": -0.01, "r²SCAN": -0.01}, {"member": "2.1 Å from the electrode's outer plane at interface 2, where O258 had three Al and one Ta", "note": "In r²SCAN N17 has left its own site and taken the O's, so the values include that move, and the vacancy is no longer at the place given. The barrier's shift is this form's, and not the defect's in general. In r²SCAN another form, in which no atom has left its site, is 2.17 eV higher, and at this cell's density shifts it by +0.05 eV instead of +0.29. The clean oxide has filled states of its own in its gap, 1.7 eV under the Fermi level in r²SCAN.", "HSE06": 0.3, "LAK": 0.3, "r²SCAN": 0.29, "PBEsol": 0.26}], "agreement": {"margin": 0.02, "all methods": {"on_each_member's_sign": {"agree": 2, "disagree": 0, "too_close_to_tell": 1}, "on_each_pair's_order": {"agree": 3, "disagree": 0}}, "LAK against HSE06": {"on_each_member's_sign": {"agree": 2, "disagree": 0, "too_close_to_tell": 1}, "on_each_pair's_order": {"agree": 3, "disagree": 0}, "mean_difference": 0.0133, "mean_absolute_difference_as_percent_of_the_mean_size": 5.6, "mean_absolute_difference_in_changes_between_members_as_percent_of_their_mean_size": 9.8}, "r²SCAN against HSE06": {"on_each_member's_sign": {"agree": 2, "disagree": 0, "too_close_to_tell": 1}, "on_each_pair's_order": {"agree": 3, "disagree": 0}, "mean_difference": 0.0, "mean_absolute_difference_as_percent_of_the_mean_size": 11.3, "mean_absolute_difference_in_changes_between_members_as_percent_of_their_mean_size": 17.1}, "PBEsol against HSE06": {"on_each_member's_sign": {"agree": 2, "disagree": 0}, "on_each_pair's_order": {"agree": 1, "disagree": 0}, "mean_difference": -0.04, "mean_absolute_difference_as_percent_of_the_mean_size": 12.1, "mean_absolute_difference_in_changes_between_members_as_percent_of_their_mean_size": 0.0}}}]}